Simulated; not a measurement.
{"step": "Rh(CH2CHCH2)3* → Rh(CH2CHCH2)2(CH2CHCH)* + H*", "covered_by": "NH*, 9 in the cell, or 5.7 a nm²", "face": "Rh(111)", "about": "Part of a network of reactions for the thermal atomic layer deposition of Rh on itself. The slab was cut from the crystal at rev-vdW-DF2's lattice (a = 3.811 Å), and is 6.6 Å thick, with its lowest 50% of atoms held. In rev-vdW-DF2's tests of this slab with Cl, CO and an adatom, a finer k-mesh than the energies' moved an energy of adsorption by up to 0.01 eV (0.6%), a wider cell (where the site was the same) by 0.04 eV (2.1%), and more held layers by 0.06 eV (3.0%), where the percentages are of those energies' mean size. The clean slab has no moment in rev-vdW-DF2, but r²SCAN+rVV10 has a magnetic state that is 3 meV an atom lower, which isn't used.", "method": "Plane-wave PAW DFT in our DFT code. rev-vdW-DF2 made the structures and vibrations, from starts that learned potentials proposed, and r²SCAN+rVV10, optB88-vdW and RPBE are single points on those structures. optB88-vdW is close kin to rev-vdW-DF2, so their agreement shows little. RPBE has no dispersion, so it binds large fragments too weakly, to the slab and to each other. A star marks what is adsorbed. Energies are electronic, with no zero-point energy unless they say so. PET-MAD ran with D3 dispersion. The slab is Rh100, with its lowest 50 atoms held, in a cell of 1.57 nm² by 27.5 Å, with a dipole correction. Its k-mesh is 2×2 shifted for structures and 3×3 for energies, which are extrapolated from a Gaussian smearing of 0.2 eV. Each energy had a search for lower electronic states. rev-vdW-DF2's also tested for a magnet, and the other methods have spin only where it found one. In a bond or a structure the slab's atoms are marked (s) and the layer's (l), and z is from the slab's highest atom under the layer alone. Atoms count as bonded within 1.22 times the sum of their covalent radii plus 0.1 Å, and hollows of different stacking aren't told apart. Wavenumbers are with the slab held still, so by the reduced mass the stretch of a bond to one of its atoms is too low, by up to about half where that atom is much the lighter. The layer is held still too, so the stretch of a heavy atom's bond to one of its light atoms can be several times too low. The layer's copies are spectators, and whatever the equation names is added to them. Every structure has that same count, which stay whole on the slab but are arranged anew, and its energy is taken against the layer alone, as its own search arranged it, which needn't be the lowest way. What is added can squeeze the spectators into the rest of a small cell, which can cost more than on a wide face at this coverage. Only a metal atom that is added, bare or in a complex, may bond to spectators, and not if one of its ligands is their like. Any other bond to one counts as another species, and so as another step. Whether such a layer would form, or last at a process's temperature, isn't tested here. Each reactant and product is at its lowest found, in a cell of its own with the whole layer. But Rh(CH2CHCH2)3* was sought by landing the free molecule, so a lower form may lie behind a barrier. A path may pass through such a form, and the values still count from the given one.", "the_layer_alone_in_rev-vdW-DF2": {"copies_by_their_bonds": {"N to 3 Rh": 9}}, "search": "The learned potential PET-MAD began 18 scans and 40 guesses with the bonds half made, tried tops in 96 further arrangements of the spectators, and refined the lowest. A further search put DFT's top on the clean face among the spectators. DFT tried only the lowest few paths, and a lower one may exist. Moves between sites, of the spectators too, are taken to be faster than the step.", "known_errors": ["Against 15 barriers of small molecules on Ru, Rh, Ir and NiAl, derived from measurements (three are those of functionals that match molecular beams, one of them RPBE), the mean absolute error was 0.41 eV (46% of the mean size) in rev-vdW-DF2, 0.50 (55%) in r²SCAN+rVV10, 0.35 (39%) in optB88-vdW and 0.16 (18%) in RPBE. On average rev-vdW-DF2 put the 7 from the gas 0.56 eV (77%) too low, the 5 splittings on the surface 0.29 eV (31%) too low and the 3 recombinations 0.28 eV (22%) too high. In rev-vdW-DF2, 29 differences between them of over 0.2 eV (0.87 on average) were 58% off, and 86% had the right sign. So rev-vdW-DF2 missed our pass mark (0.2 eV and 25%, with differences under 50% off and 85% right in sign). RPBE met it. Trends between faces are barely tested. No measured case had a halogen, a precursor or a large ligand, or was on Mo or a silicide.", "In all 26 whole reactions that were checked against tabulated enthalpies (of metal halides, carbonyls and RuO₄), all four methods put the way from the gaseous precursor to the film too far uphill, by a mean 1.6 to 1.9 eV a molecule (47% to 57% of the mean size). Their spread doesn't show this error, and how it's shared among the steps is unknown.", "That check is of clean faces. Among spectators only two values were checked, water's binding among O on Ru and CO's barrier to burning among O on Rh (with 0.44 of a layer, against the measured 0.5), and the mean absolute error was 0.18 eV (20% of the mean size) in rev-vdW-DF2, 0.33 (37%) in r²SCAN+rVV10, 0.18 (21%) in optB88-vdW and 0.27 (30%) in RPBE. These are too few for a pass.", "A lower arrangement may exist. A fragment that is no step's reactant has seldom had such a start.", "Of 161 random states and tops on covered faces, a search twice as long from another seed found one lower by over 0.1 eV for 29 (18%), by 1.12 eV at most, and only a higher one for 25. It found one for 1 of the 2 that had none.", "In 14 random cases with no spin in the narrower cells, VASP's r²SCAN+rVV10 gave the saddles' heights over their two ends within 0.008 eV of this program's on average (1.0% of their mean size), and 0.04 eV at worst."], "outcome": "The top is a saddle that was converged on DFT's forces, with a negative curvature along its mode. DFT relaxations from its two sides gave the structures before and after it. Those could stop at 0.05 eV/Å, so either may be a shelf and no true minimum. It's the highest point of a path of several stages, not all of which DFT followed.", "top_above_the_reactants_eV": {"covered": {"rev-vdW-DF2": 0.92, "r²SCAN+rVV10": 0.68, "optB88-vdW": 1.06, "RPBE": 2.15, "range": "1.47 eV, 122% of their mean size (0.38 eV without RPBE)"}, "clean": {"rev-vdW-DF2": 0.2, "r²SCAN+rVV10": 0.2, "optB88-vdW": 0.23, "RPBE": 0.22}}, "top_above_the_free_molecule_eV": {"covered": {"rev-vdW-DF2": 0.19, "r²SCAN+rVV10": -0.21, "optB88-vdW": 0.16, "RPBE": 2.38, "range": "2.59 eV, 352% of their mean size (0.40 eV without RPBE)", "signs": "differ"}, "clean": {"rev-vdW-DF2": -2.67, "r²SCAN+rVV10": -3.19, "optB88-vdW": -2.61, "RPBE": 0.0}}, "rise_of_the_top_from_the_clean_face_eV": {"rev-vdW-DF2": 2.86, "r²SCAN+rVV10": 2.97, "optB88-vdW": 2.77, "RPBE": 2.38, "range": "0.59 eV, 21% of their mean size (0.20 eV without RPBE)", "signs": "agree"}, "rates": {"about": "By transition-state theory, at kT/h over the highest in free energy of the top and the two sides, with no tunnelling, diffusion or count of equivalent paths. Where two fragments meet, a constant is per site, and is to be multiplied by both coverages. The adsorbate's atoms vibrate harmonically on a rigid slab, with imaginary modes and those under 50 cm⁻¹ raised to that, which understates the entropy of what is loosely bound. They leave out the layer's own vibrations and the entropy of its arrangements. The products apart have no energy here, so no rise to them is counted.", "°C": [200, 300, 400], "forward": {"rev-vdW-DF2_zero_point_change_to_the_top_eV": -0.23, "rev-vdW-DF2_prefactor_over_the_top_at_300_°C_per_s": "5.6e+11", "log10_rate_constant_per_s": {"rev-vdW-DF2": [4.4, 5.7, 6.7], "r²SCAN+rVV10": [6.9, 7.8, 8.4], "optB88-vdW": [2.8, 4.4, 5.6], "RPBE": [-8.7, -5.1, -2.5], "range": [15.6, 12.9, 10.9], "range_without_RPBE": [4.1, 3.4, 2.8]}}, "from_the_gas": {"about": "Of an ideal gas that is trapped at every collision, and then either leaves or takes this step, on 15 sites a nm². It assumes a free way to where the path begins, which may be a ready hole in the layer, so the real chance may be orders of magnitude lower.", "collisions_per_site_and_s_at_10_Pa": [5400.0, 4900.0, 4500.0], "log10_chance_per_collision_if_the_way_in_is_free": {"rev-vdW-DF2": [-6.0, -5.8, -5.7], "r²SCAN+rVV10": [-1.7, -2.3, -2.6], "optB88-vdW": [-5.7, -5.6, -5.4], "RPBE": [-29.3, -25.1, -22.1], "range": [27.6, 22.8, 19.5], "range_without_RPBE": [4.3, 3.5, 3.1]}}}, "in_rev-vdW-DF2": {"apart": {"Rh(CH2CHCH2)3*": "it lies clear of the slab"}, "along_the_path": {"before": {"eV_against_the_top_on_the_structures_mesh": -0.15, "parting_C2–H4_Å": 1.15, "bonded": "C to 1 Rh (×3)"}, "top": {"eV_against_the_top_on_the_structures_mesh": 0.0, "parting_C2–H4_Å": 1.49, "bonded": "C to 1 Rh (×3); H to 2 Rh"}, "after": {"eV_against_the_top_on_the_structures_mesh": -0.48, "parting_C2–H4_Å": 3.06, "bonded": "Rh to 1 Rh; C to 1 Rh (×3); H to 1 Rh"}}, "at_the_top": {"bonds_to_the_slab_Å": {"C2–Rh(s)": [2.22], "H4–Rh(s)": [1.9, 1.93], "C5–Rh(s)": [2.29], "C7–Rh(s)": [2.12]}, "own_bonds_Å": {"Rh1–C2": 2.11, "Rh1–H4": 1.96, "C2–C5": 1.42, "C5–C7": 1.46, "Rh1–C10": 2.19, "Rh1–C13": 2.12, "C10–C13": 1.42, "Rh1–C15": 2.17, "C13–C15": 1.43, "Rh1–C18": 2.2, "Rh1–C21": 2.19, "C18–C21": 1.42, "Rh1–C23": 2.27, "C21–C23": 1.41}, "bader_charge_e": -0.1, "bader_charges_e": {"Rh1": 0.48, "C2": -0.23, "C5": -0.07, "C7": -0.09, "C10": -0.12, "C13": -0.08, "C15": -0.09, "C18": -0.11, "C21": -0.07, "C23": -0.12}, "work_function_eV": {"the_layer_alone": 3.68, "with_it": 3.42}, "wavenumbers_cm-1": "608i 50 56 72 92 108 119 144 155 188 202 259 289 297 338 353 366 374 388 395 407 485 506 535 555 622 701 724 742 748 789 821 829 873 892 905 911 919 921 924 931 933 941 965 998 1013 1085 1154 1192 1202 1209 1220 1229 1360 1377 1393 1410 1449 1454 1467 1497 2975 2990 3001 3013 3014 3017 3025 3026 3028 3048 3091 3103 3108 3110", "to_the_nearest_spectators_Å": ["H22–H(l) 1.90", "H11–H(l) 1.98", "H8–N(l) 2.54"], "structure_Å": "Rh1 0.00 0.00 3.29; C2 1.78 0.33 2.21; H3 2.06 1.39 2.24; H4 0.56 0.04 1.42; C5 2.88 -0.57 2.05; H6 2.71 -1.63 2.23; C7 4.27 -0.13 2.00; H8 4.45 0.88 2.38; H9 4.99 -0.86 2.39; C10 -1.09 -1.90 3.43; H11 -1.68 -2.10 2.54; H12 -1.62 -1.91 4.39; C13 0.32 -2.09 3.41; H14 0.82 -2.53 2.54; C15 1.03 -1.48 4.50; H16 0.57 -1.45 5.49; H17 2.12 -1.46 4.49; C18 0.39 1.97 4.19; H19 0.84 2.74 3.55; H20 0.94 1.75 5.10; C21 -1.01 1.76 4.13; H22 -1.64 2.30 3.42; C23 -1.55 0.66 4.82; H24 -1.10 0.31 5.75; H25 -2.60 0.40 4.68; Rh(s) 1.91 -0.08 0.04; Rh(s) -0.78 -0.12 0.08; Rh(s) 4.56 -0.07 -0.10; H(l) -0.64 3.23 2.11; H(l) -2.03 -4.01 2.15; N(l) 4.47 3.07 1.10"}}, "notes": ["Rh(CH2CHCH2)3* is bound differently on the clean face (Rh to 3 Rh; C to 1 Rh (×3); C to 2 Rh; H to 1 Rh), so the two faces' values are of unlike states.", "The two faces' tops are bound in unlike ways, so their difference includes a change of path.", "In RPBE the reactant lies above the free molecule at this structure, so barriers and rates from that state mean little there."], "doubts": ["The barrier to getting through the layer from the gas has no estimate here, and may be what limits this step.", "Some of these results are doubtful; see the notes after them."], "notes_on_the_results": {"doubts": ["On PET-MAD 8 of 64 starts of Rh(CH2CHCH2)3* on the clean face broke up, so it may split as it lands. Its state is only the lowest that stayed whole."]}, "run_times": ["a search for a fragment's layers with the learned potential PET-MAD (162 atoms): 2,649 s on 16 vCPUs (AMD EPYC).", "anneals by molecular dynamics, and relaxations with a learned potential, and not DFT (118 atoms): 111 s on one shared H100.", "relaxations with a learned potential, and not DFT (118 atoms): 1 s on one shared H100.", "rev-vdW-DF2 relaxation of a slab in our DFT code, 4 runs (118 atoms): 83 to 121 s each on 16 vCPUs (AMD EPYC).", "rev-vdW-DF2 single point on a slab in our DFT code, with a search for lower electronic states, 3 runs (118 atoms): 78 to 1,152 s each on 16 vCPUs (AMD EPYC).", "a search for a fragment's poses with the learned potential PET-MAD (125 atoms): 641 s on 16 vCPUs (AMD EPYC).", "a search for a step's saddles with the learned potential PET-MAD, 3 runs (125 to 143 atoms): 788 to 2,768 s each on 16 vCPUs (AMD EPYC, Intel Xeon).", "a search for a fragment's poses among spectators with the learned potential PET-MAD (143 atoms): 372 s on 16 vCPUs (AMD EPYC).", "rev-vdW-DF2 search for a saddle and its ends in our DFT code, with the learned potential PET-MAD choosing the steps, 2 runs (143 atoms): 2,438 to 3,380 s each on 16 vCPUs (AMD EPYC, Intel Xeon).", "r²SCAN+rVV10 single point on a slab in our DFT code, with a search for lower electronic states, 2 runs (118 to 143 atoms): 411 to 437 s each on 16 vCPUs (AMD EPYC).", "optB88-vdW single point on a slab in our DFT code, with a search for lower electronic states, 2 runs (118 to 143 atoms): 148 to 158 s each on 16 vCPUs (AMD EPYC).", "RPBE single point on a slab in our DFT code, with a search for lower electronic states, 2 runs (118 to 143 atoms): 116 to 290 s each on 16 vCPUs (AMD EPYC, Intel Xeon).", "a run of our DFT code that needed more memory (143 atoms): 1,309 s on 16 vCPUs (Intel Xeon).", "rev-vdW-DF2 single point on a slab in our DFT code, with a search for lower electronic states (143 atoms): 1,548 s on 32 vCPUs (Intel Xeon).", "rev-vdW-DF2 force constants of an adsorbate by finite differences in our DFT code, 5 runs (143 atoms): 1,148 to 3,123 s each on 16 vCPUs (AMD EPYC, Intel Xeon)."]}